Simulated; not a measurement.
{"formula": "Cu2CdSiS4", "space_group": "Pmn2_1", "property": "point defect", "of": {"defect": "Mg on Cu's site"}, "method": {"name": "r²SCAN supercell at one k-point, searched from several starting structures in PBEsol, corrected for its size, and set against HSE06's band edges", "program": "VASP 6.6.1, with our DFT code for the band edges and the permittivity, and pydefect 0.10.1 for the correction", "known_error": "Twenty donors' levels were 0.15 eV from measured ones on average, but the seven deeper than 0.1 eV were 0.4 off and the worst 1.4; formation energies were 0.5 eV off for Schottky and Frenkel pairs, nearly all in halides, and a like calculation of neutral oxygen vacancies was 0.8 eV off."}, "notes": ["Charges from +1 to −1 were calculated, in a supercell of 64 atoms whose images lie 11.8 Å apart. There, at one mean-value k-point, away from Γ, VASP relaxed nine defect structures with PBEsol, and then, with r²SCAN, the best at each charge that the defect held. A relaxation stops, often at its first step in the second functional, once it is predicted to gain under 4 meV more in the first or 8 meV in the second, and that gain is counted. One that runs out of steps may have up to 50 meV left. The size correction (after Kumagai and Oba) uses a static permittivity of 8.5 to 9.7 by axis.", "A DX centre isn't ruled out, since the search has missed that deep state of charge −1 in other such donors. Only the nearest neighbours are listed, so longer bonds may be left out.", "The remaining notes are on the crystal's structure and ground state.", "r²SCAN puts Cu's and Ag's filled d levels too high, so such a compound's gap is typically 0.6 to 1.1 eV too narrow, and can close."], "structure": {"cell": {"a": 7.611, "b": 6.44, "c": 6.239}, "sites": [["Cu", "4b", 0.2484, 0.1752, 0], ["Cd", "2a", 0, 0.3468, 0.4969], ["Si", "2a", 0, 0.6809, 0.9934], ["S", "2a", 0, 0.359, 0.9042], ["S", "2a", 0, 0.7086, 0.3361], ["S", "4b", 0.2238, 0.8405, 0.8653]], "relaxed_in": "r²SCAN", "starting_structure": "a calculated one from the Materials Project"}, "values": {"host_band_gap_eV": 2.33, "stable_charges": [1, 0], "further_charges_may_be_stable": true, "transition_levels": [{"charges": "+1/0", "above_valence_band_eV": 2.29, "below_conduction_band_eV": 0.04, "kind": "shallow donor"}], "formation_energy_with_fermi_level_at_valence_band_top_eV": {"+1": -0.36, "0": 1.94, "-1": 4.75}, "formation_energy_with_fermi_level_in_mid_gap_eV": 0.81, "growth_for_these_energies": {"favours_the_defect": "most", "chemical_potentials_from_elements_at_0_K_eV": {"Mg": -2.38, "Cu": -0.01}, "in_equilibrium_with": ["solid Cu₄Si from our own calculations", "solid Cd₄SiS₆ from the Materials Project", "solid CdS from the Materials Project", "solid Mg₂SiS₄ from the Materials Project"]}}, "ground_state": {"method": "r²SCAN", "program": "our DFT code", "energy_above_hull_meV_per_atom": 0, "magnetic_order": "none"}, "notes_on_the_results": {"notes": ["Aligned by the mean electrostatic potential, HSE06's valence-band top lies 0.75 eV below r²SCAN's, and its conduction-band bottom 0.14 eV above r²SCAN's, whose gap is 1.44 eV with the supercell's settings. Unless it is said below, a deep level stays put while those edges move, so its depth changes by that edge's shift.", "The level (+1/0) is shallow: no deeper state of its electron was found by a search that began in PBEsol, and a hydrogen-like model with a calculated band mass of 0.24 free-electron masses binds it by roughly 0.038 eV. No negative state was found to be stable in the gap (though the crossing (+1/−1) lies only 0.22 eV inside the conduction band).", "At a charge of +1, it has 4 S at 2.41 Å, where Cu had 4 S at 2.29 to 2.32 Å.", "At a charge of −1 it or the atoms near it can rearrange, but the best such structure that was found misses being stable by 0.48 eV where it comes nearest: it has 4 S at 2.37 to 2.59 Å, where Cu had 4 S at 2.29 to 2.32 Å, and lies 0.4 Å off the site, and one S atom has moved 0.8 Å away from the defect's site.", "With the Fermi level less than 0.36 eV above the valence-band top its energy is below zero, so it would form until it had pushed the Fermi level back."]}, "run_times": {"this_property": ["Our DFT code, r²SCAN single point (16 atoms, 36 k-points): 34 s on 4 vCPUs (Intel Xeon).", "Our DFT code, HSE06 single point with band energies (16 atoms, 54 k-points, bands at 1 k-point): 2.4 min on 16 vCPUs (Intel Xeon).", "Our DFT code, r²SCAN single point with band energies (16 atoms, 64 k-points, bands at 4 k-points): 17 s on 4 vCPUs (AMD EPYC).", "Our DFT code, r²SCAN DFPT Γ-point phonons, permittivity and Born charges with their ground state (16 atoms, 72 k-points, 72-point k-mesh for the density and further k-points of its own for the field's response): 86 s on 16 vCPUs (AMD EPYC).", "pydefect, finite-size charge corrections, 11 runs: 2 to 3 s each on 4 vCPUs, summing to 29 s.", "Its runs, timed or not, include those on the perfect crystal, and any on an element, but not those behind its hull of competing phases."]}}